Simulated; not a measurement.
{"formula": "Pt2Cu5B", "space_group": "Pbam", "property": "plasma frequency and Fermi velocity", "method": {"name": "r²SCAN", "program": "The DFT code and BoltzTraP2 26.3.1", "known_error": "In our tests on 28 metals, its plasma frequencies missed the measured ones by 13% in the median and were mostly too high, most of all in the magnets Fe and FeSn, at 1.7 and 2.6 times the measured."}, "notes": ["BoltzTraP2 interpolated the bands from 3365 irreducible k-points. The sums over the Fermi surface are at 300 K, without spin–orbit coupling. The plasma frequency is Drude's, unscreened. All electrons are taken to have one mean free path λ, which isn't calculated. Correlations that make electrons heavier are left out."], "values": {"plasma_frequency_eV": 5.94, "rms_fermi_velocity_1e5_m_per_s": 7.14, "resistivity_times_mean_free_path_1e-16_ohm_m2": 10.6, "lowest_plasma_frequency_eV": 5.39, "highest_plasma_frequency_eV": 6.22, "resistivity_times_mean_free_path_along_best_axis_1e-16_ohm_m2": 9.66, "resistivity_times_mean_free_path_along_worst_axis_1e-16_ohm_m2": 12.7}, "structure": {"cell": {"a": 6.395, "b": 11.031, "c": 2.71}, "sites": [["Pt", "4g", 0.1845, 0.393, 0], ["Cu", "2b", 0, 0, 0.5], ["Cu", "4g", 0.2371, 0.6299, 0], ["Cu", "4h", 0.0214, 0.775, 0.5], ["B", "2d", 0, 0.5, 0.5]], "relaxed_in": "r²SCAN", "starting_structure": "a calculated one from the Alexandria database"}, "ground_state": {"method": "r²SCAN", "program": "dft", "energy_above_hull_meV_per_atom": 79, "magnetic_order": "none"}, "notes_on_the_results": {"notes": ["The plasma frequency is 6.22 eV along a, 6.17 along b and 5.39 along c, with a root mean square of 5.94. On their own k-mesh, these sums have 0.32 states per eV and atom at the Fermi level.", "The resistivity times λ is 9.66 × 10⁻¹⁶ Ω m² along b, 9.83 along a and 12.7 along c, with a harmonic mean of 10.6."]}, "run_times": {"this_property": ["r²SCAN single point with band energies, 16 runs (16 atoms, 240 k-points): from 17 s (bands at 78 k-points) to 67 s (bands at 320 k-points) on 16 vCPUs, summing to 10 min.", "BoltzTraP2, band interpolation and Boltzmann transport, 4 runs (16 atoms, 11 bands): from 9 s (195 irreducible k-points) to 24 s (1,287 irreducible k-points) on 4 vCPUs (AMD EPYC), summing to 56 s.", "BoltzTraP2, band interpolation and Boltzmann transport (16 atoms, 11 bands, 3,365 irreducible k-points): 47 s on 32 vCPUs (AMD EPYC).", "Together these used 3.3 vCPU-hours."]}}